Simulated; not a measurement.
{"formula": "TlBiS2", "space_group": "R-3m", "property": "electronic permittivity and Born charges", "method": {"name": "HSE06 perturbation theory, with the ions held, on the structure from r²SCAN+rVV10", "program": "dft", "known_error": "In our tests of HSE06 on 19 crystals without moments, the electronic permittivity was typically 2% from the measured one, and at worst 35% too low."}, "notes": ["Those differ slightly, which adds to the error of any difference between the runs, and can by itself fail a check.", "The indices and the reflectance, at normal incidence, hold well below the gap and above the vibrations, and the polarisability is by Clausius and Mossotti's relation. A single permittivity is a mean over directions, and the single index and the reflectance follow from the mean electronic permittivity. The principal indices are listed lowest first, and the birefringence is their spread.", "Tensors have x along a and y in the plane of a and b, and a Born tensor is that of the atom at its site's listed position, with a row for each direction of the field.", "The structure's stability wasn't tested in HSE06.", "The remaining notes are on the crystal's structure and ground state.", "The ground state's two gaps alone don't show whether spin–orbit coupling has inverted the bands.", "Without spin–orbit coupling, the gap in r²SCAN+rVV10 of a compound of Pb, Bi or Po can be far wider than the real one, as it is in PbTe and Bi₂Te₃.", "With spin–orbit coupling a gap in r²SCAN+rVV10 is usually too narrow, unless the bands are inverted, so it needn't be nearer the real one than the gap without."], "caution": "Some of these results are doubtful; see the notes after them.", "values": {"electronic_permittivity": 12.3, "refractive_index": 3.51, "principal_refractive_indices": [3.443, 3.543, 3.543], "birefringence": 0.1, "reflectance_below_the_gap": 0.31, "electronic_polarisability_Å3_per_formula_unit": 20.2, "electronic_permittivity_tensor": [[12.6, 0, 0], [0, 12.6, 0], [0, 0, 11.9]], "born_charges_e": [{"site": "Tl", "mean": 2.48, "tensor": [[1.8, 0, 0], [0, 1.8, 0], [0, 0, 3.82]]}, {"site": "Bi", "mean": 5.66, "tensor": [[6.87, 0, 0], [0, 6.87, 0], [0, 0, 3.25]]}, {"site": "S", "mean": -4.07, "tensor": [[-4.34, 0, 0], [0, -4.34, 0], [0, 0, -3.54]]}]}, "structure": {"cell": {"a": 4.095, "c": 22.098}, "sites": [["Tl", "3a", 0, 0, 0], ["Bi", "3b", 0, 0, 0.5], ["S", "6c", 0, 0, 0.2376]], "relaxed_in": "r²SCAN+rVV10", "starting_structure": "a measured one from the Crystallography Open Database"}, "ground_state": {"method": "r²SCAN+rVV10", "program": "dft", "energy_above_hull_meV_per_atom": 0, "magnetic_order": "none"}, "notes_on_the_results": {"notes": ["The field's first k-mesh was too coarse, so HSE06's response is from a finer one.", "Where the gap without exact exchange is narrow or closed, as it is here, HSE06's electronic permittivity can be far off. In our test on PbS, as HSE06 relaxed it, it was 24% too low.", "Spin–orbit coupling more than halves the gap in r²SCAN+rVV10, so these values, which leave it out, may be far off."]}, "run_times": {"this_property": ["HSE06 single point (4 atoms, 81 k-points): 4 s on 16 vCPUs (AMD EPYC).", "HSE06 DFPT permittivity and Born charges with their ground state (4 atoms, 81 k-points): 3.6 min on 16 vCPUs (AMD EPYC).", "r²SCAN DFPT permittivity and Born charges with their ground state (4 atoms, 81 k-points): 80 s on 4 vCPUs (Intel Xeon).", "r²SCAN DFPT permittivity and Born charges with their ground state (4 atoms, 392 k-points, further k-points of its own for the field's response): 15 s on 16 vCPUs (AMD EPYC).", "HSE06 DFPT permittivity and Born charges with their ground state (4 atoms, 392 k-points, further k-points of its own for the field's response): 2.4 min on 32 vCPUs (Intel Xeon).", "Together these used 2.4 vCPU-hours."]}}